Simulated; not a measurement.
{"formula": "Ni2PdGa", "space_group": "P4/mmm", "property": "magnetocrystalline anisotropy and orbital moments", "method": {"name": "r²SCAN with spin–orbit coupling, in the projected form, by second variation, summed by tetrahedra, without the spins' canting", "program": "dft", "known_error": "On 20 ferromagnetic metals in our tests, given their measured structures and orders, it had the measured easy direction for 16 and the anisotropy constant within a factor of two for 10, but another order can reverse its sign. r²SCAN has no unique form for spins that can tilt. On 60 random magnets with small cells, in the DFT code but with smearing, older PAW data and coarser k-meshes, the spin–orbit part in its multicollinear form, which we trust less, differed from the projected form's by a median of 21%, and had the other sign for 6."}, "notes": ["The anisotropy is for 0 K, and includes the dipolar energy. We haven't tested the orbital moments against measurements.", "The remaining notes are on the crystal's structure and ground state.", "r²SCAN can give a metal moments that are too large, or that the real one lacks, and can choose the wrong order."], "caution": "Some of these results are doubtful; see the notes after them.", "values": {"anisotropy_constant_MJ_per_m3": -0.2, "anisotropy_energy_meV_per_magnetic_atom": -0.031, "easy_plane_at_right_angles_to": "c", "direction_is_clear_of_the_k_point_error": true, "field_that_turns_it_out_of_the_plane_T": 2.4, "spin_magnetisation_T": 0.21, "orbital_moments_μB": {"spins along c": {"Ni": 0.033, "Pd": 0.004}, "spins along a": {"Ni": 0.034, "Pd": 0.008}}}, "structure": {"cell": {"a": 3.649, "c": 3.71}, "sites": [["Ni", "2e", 0, 0.5, 0.5], ["Pd", "1a", 0, 0, 0], ["Ga", "1c", 0.5, 0.5, 0]], "relaxed_in": "r²SCAN", "starting_structure": "a calculated one from the Alexandria database"}, "ground_state": {"method": "r²SCAN", "program": "dft", "energy_above_hull_meV_per_atom": 85, "magnetic_order": "ferromagnetic"}, "notes_on_the_results": {"notes": ["Spin–orbit coupling is added to the collinear state by second variation. In r²SCAN the spin moments within atomic spheres are Ni 0.49, Pd 0.10 μB.", "The spins lie in the plane at right angles to c. Along c they cost 0.0314 meV per magnetic atom more, so K = −0.204 MJ/m³, to within about 0.056 from the k-points and how they are summed.", "In meV per magnetic atom, the energy along a less that along c is made of −0.0301 from spin–orbit coupling in second variation with smearing, +0.0000 from removing the smearing and −0.0013 from the dipolar fields between the atoms (without a sample's shape). Half the change in each element's spin–orbit energy is Ni −0.0904, Pd +0.0675, Ga −0.0002. That splits what two elements cause together equally between them, and would add up to the first part if second order were exact.", "Orbital moments are means over a site's atoms, projected on orthogonalised (Löwdin) atomic orbitals, in second variation, and positive where parallel to the atom's spin.", "As a magnet it has no easy axis, and so no magnetic hardness.", "The elements' parts nearly cancel, so second variation may be far off a self-consistent result.", "The dipolar part is summed over the spin density of the run without spin–orbit coupling. It leaves out each atom's field on itself, taking an atom to be all the points that lie nearest to it.", "In its projected form, r²SCAN sees the spin density only along the direction that is being tested, so a tilt of the spins away from that direction has no exchange field. Symmetry lets the spins cant when they lie along some of these directions. The projected form leaves out the energy of that canting, which can exceed the whole anisotropy, and reverse its sign.", "The finest k-mesh has 5,488 points. The directions' energies are summed on it by tetrahedra, which have no smearing but converge more slowly with the k-mesh. The density, the spin and orbital moments and the elements' shares have a Gaussian smearing of 0.1 eV. The PAW data and the cutoff, of 528 eV, are the defaults of the DFT code."]}, "run_times": {"this_property": ["r²SCAN single point (4 atoms, 686 k-points, spin-polarised): 11 s on 4 vCPUs (Intel Xeon).", "NumPy and SciPy, dipolar sum over the spin density: 2 s on 4 vCPUs (Intel Xeon).", "r²SCAN single point with force-theorem magnetic anisotropy, continued from the converged state (4 atoms, 686 k-points, 5,488-point k-mesh for the non-self-consistent bands, spin-polarised): 61 s on 4 vCPUs (Intel Xeon).", "Together these used 4.9 vCPU-minutes."]}}